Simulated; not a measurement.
{"formula": "Sr4SnSe5", "space_group": "I4", "property": "phonon spectrum", "method": {"name": "harmonic phonons by finite displacements in r²SCAN+rVV10", "program": "The DFT code for the forces and phonopy 4.13 for the interpolation, with our own scripts for the force constants and sums", "known_error": "In our tests of r²SCAN on insulators without moments, the highest optical frequency at Γ, without any longitudinal shift, was typically 1.3% from the measured one (91 crystals) and the entropy at 298 K 1.2% (62), with nine in ten within about 6 and 4%, but one soft polar mode was 30% too low."}, "notes": ["The force constants are from frozen waves at 4 distinct wavevectors, on a superlattice that is at least 12 Å across.", "The LO–TO splitting is from Born charges and ε∞ found by perturbation theory with r²SCAN.", "The optical frequencies at Γ are without the shift of the longitudinal modes.", "The sums over the modes are given whether or not the crystal survives to each temperature, and leave out anharmonicity and thermal expansion.", "An instability between the calculated wavevectors could be missed, as could a weak one to a uniform strain.", "The Debye temperature is that of a Debye spectrum with the same mean frequency, and can lie far from the usual one, which rests on the sound waves.", "The dispersion's lines are in the reciprocal axes of the conventional cell, and run from Γ up to the wave that doubles the primitive cell. A point with * is interpolated, which is least sure for the lowest branches, and can make a real mode imaginary. At ζ = 0 the longitudinal modes have their shift for that direction.", "Wavevectors q are in the reciprocal axes of the conventional cell. After ≡ comes the shortest equivalent one.", "The values leave out spin–orbit coupling.", "The remaining notes are on the crystal's structure and ground state.", "The gap in r²SCAN+rVV10 is typically 20 to 30% too narrow, by our tests."], "values": {"has_imaginary_modes": false, "highest_frequency_cm-1": 201, "optical_frequencies_at_gamma_cm-1": [61, 61, 63, 79, 80, 80, 98, 99, 103, 103, 107, 111, 116, 116, 129, 138, 139, 144, 144, 145, 148, 148, 151, 152, 152, 153, 153], "highest_longitudinal_frequency_at_gamma_cm-1": 201, "frequencies_at_zone_boundary_cm-1": {"q = (1/2, 1/2, 0)": [43, 45, 50, 59, 62, 62, 70, 79, 83, 90, 90, 98, 98, 103, 109, 118, 121, 122, 132, 138, 141, 145, 147, 151, 151, 152, 154, 155, 179, 181], "q = (0, 0, 1) ≡ (1, 0, 0)": [51, 53, 53, 58, 58, 60, 68, 68, 70, 71, 81, 81, 99, 120, 126, 129, 132, 132, 133, 136, 144, 144, 148, 148, 148, 155, 157, 158, 158, 164], "q = (1/2, 0, 1/2)": [53, 57, 63, 66, 70, 81, 84, 87, 92, 100, 105, 110, 113, 116, 119, 122, 124, 127, 131, 133, 141, 143, 147, 149, 151, 153, 156, 166, 172, 178]}, "dispersion_cm-1": {"(ζ, 0, 0)": {"ζ = 0": [0, 0, 0, 61, 63, 75, 79, 80, 82, 98, 99, 103, 107, 107, 111, 116, 123, 129, 138, 139, 144, 145, 146, 148, 151, 152, 152, 152, 153, 201], "ζ = 1/2*": [32, 36, 55, 57, 64, 65, 69, 73, 80, 86, 93, 96, 100, 104, 114, 120, 121, 127, 135, 143, 145, 146, 147, 148, 150, 152, 154, 156, 159, 189], "ζ = 1": [51, 53, 53, 58, 58, 60, 68, 68, 70, 71, 81, 81, 99, 120, 126, 129, 132, 132, 133, 136, 144, 144, 148, 148, 148, 155, 157, 158, 158, 164]}, "(ζ, ζ, 0)": {"ζ = 0": [0, 0, 0, 61, 63, 75, 79, 80, 82, 98, 99, 103, 107, 107, 111, 116, 123, 129, 138, 139, 144, 145, 146, 148, 151, 152, 152, 152, 153, 201], "ζ = 1/4*": [23, 32, 49, 58, 64, 67, 73, 82, 82, 87, 89, 94, 101, 108, 118, 122, 125, 129, 132, 136, 141, 145, 148, 149, 151, 152, 153, 154, 161, 195], "ζ = 1/2": [43, 45, 50, 59, 62, 62, 70, 79, 83, 90, 90, 98, 98, 103, 109, 118, 121, 122, 132, 138, 141, 145, 147, 151, 151, 152, 154, 155, 179, 181]}, "(0, 0, ζ)": {"ζ = 0": [0, 0, 0, 61, 61, 65, 79, 80, 80, 99, 99, 103, 103, 109, 111, 116, 116, 131, 138, 139, 144, 144, 148, 148, 151, 152, 152, 153, 153, 198], "ζ = 1/2*": [40, 42, 58, 61, 70, 87, 87, 90, 91, 104, 110, 110, 110, 117, 122, 122, 124, 133, 135, 142, 144, 144, 147, 148, 148, 158, 158, 159, 162, 173], "ζ = 1": [51, 53, 53, 58, 58, 60, 68, 68, 70, 71, 81, 81, 99, 120, 126, 129, 132, 132, 133, 136, 144, 144, 148, 148, 148, 155, 157, 158, 158, 164]}}, "density_of_states": {"bin_width_cm-1": 20, "percent_of_modes": [0, 1, 9, 13, 14, 14, 17, 25, 5, 2, 0]}, "mean_frequency_cm-1": 114, "mean_frequency_by_element_cm-1": {"Sr": 116, "Sn": 80, "Se": 119}, "debye_temperature_of_the_mean_frequency_K": 218, "widest_gap_cm-1": 0, "zero_point_energy_meV_per_atom": 21.2, "vibrational_free_energy_meV_per_atom": {"50 K": 20, "100 K": 14, "200 K": -12, "298 K": -50, "600 K": -211, "1000 K": -485}, "vibrational_entropy_J_per_K_mol_atoms": {"50 K": 6.1, "100 K": 17.2, "200 K": 32.4, "298 K": 41.9, "600 K": 59.1, "1000 K": 71.8}, "isochoric_heat_capacity_J_per_K_mol_atoms": {"50 K": 11.5, "100 K": 19.8, "200 K": 23.5, "298 K": 24.3, "600 K": 24.8, "1000 K": 24.9}, "isochoric_specific_heat_at_298_K_J_per_g_K": 0.281, "mean_on_site_force_constant_N_per_m": {"Sr": 76, "Sn": 55, "Se": 72}, "rms_displacement_along_one_axis_at_298_K_Å": {"Sr": 0.102, "Sn": 0.127, "Se": 0.104}, "rms_displacement_along_one_axis_at_0_K_Å": {"Sr": 0.044, "Sn": 0.046, "Se": 0.045}, "rms_displacement_by_axis_at_298_K_Å": {"Sr": {"c": 0.102, "perpendicular to c": 0.102}, "Sn": {"c": 0.111, "perpendicular to c": 0.134}, "Se": {"c": 0.104, "perpendicular to c": 0.104}}}, "structure": {"cell": {"a": 9.817, "c": 6.231}, "sites": [["Sr", "8c", 0.1011, 0.2995, 0], ["Sn", "2a", 0, 0, 0.4824], ["Se", "2a", 0, 0, 0.0397], ["Se", "8c", 0.0993, 0.2984, 0.4988]], "relaxed_in": "r²SCAN+rVV10", "starting_structure": "a calculated one from the Alexandria database"}, "ground_state": {"method": "r²SCAN+rVV10", "program": "dft", "energy_above_hull_meV_per_atom": 20, "magnetic_order": "none"}, "notes_on_the_results": {"notes": ["The zone's boundary is listed only where a wave doubles the cell. The softest mode there has 51% of its kinetic energy on Sr and 45% on Se, and moves the atoms mostly along c.", "The spectrum has no gap wider than 6 cm⁻¹."]}, "run_times": {"this_property": ["r²SCAN+rVV10 single point, 72 runs: from 9 s (10 atoms, 128 k-points) to 37 s (20 atoms, 64 k-points) on 16 vCPUs (AMD EPYC), summing to 31 min.", "r²SCAN DFPT permittivity and Born charges with their ground state (10 atoms, 45 k-points, 6×6×6 k-mesh for the density and further k-points of its own for the field's response): 90 s on 16 vCPUs (AMD EPYC).", "phonopy, phonon spectrum and thermal properties from given force constants (10 atoms): 3 s on 4 vCPUs (AMD EPYC).", "phonopy, phonon density of states from given force constants (10 atoms): 2 s on 4 vCPUs (AMD EPYC).", "phonopy, phonon dispersion from given force constants (10 atoms): 2 s on 4 vCPUs (AMD EPYC).", "Together these used 8.7 vCPU-hours."]}}